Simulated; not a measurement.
{"formula": "WO3", "space_group": "P2_1/c", "property": "point defect", "of": {"defect": "Gd on W's site"}, "method": {"name": "HSE06 supercell at one k-point, with the atoms relaxed from where r²SCAN left them after a search in PBEsol, and corrected for its size, with r²SCAN's changes of energy in a larger supercell of 160 atoms, with the 4f electrons of Gd held in the core, as many as Gd³⁺ has", "program": "VASP 6.6.1, with our DFT code for the band gap and the permittivities, and pydefect 0.10.1 for the correction", "known_error": "This sort of defect wasn't checked systematically, but donors' levels deeper than 0.1 eV were 0.3 eV from measured ones on average, and anion vacancies' 0.5 eV; any level at which the 4f shell of Gd gains or loses an electron is missing, and so is any charge that needs one; it binds localised holes less deeply than our study in r²SCAN, by up to 2 eV in the widest gaps; those tests had no larger supercell and no relaxation in the hybrid."}, "notes": ["Charges from −1 to −3 were calculated, in a supercell of 64 atoms whose images lie 10.4 Å apart. There, at one mean-value k-point, away from Γ, VASP relaxed 27 defect structures with PBEsol, and then, with r²SCAN, the best at each charge that the defect held. A relaxation stops, often at its first step in the second functional, once it is predicted to gain under 4 meV more in the first or 8 meV in the second, and that gain is counted. One that runs out of steps may have up to 50 meV left. The size correction (after Kumagai and Oba) uses a static permittivity of 10 to 60 by axis.", "The 4f electrons of Gd are held in the core, so any band edge, level or trapping that they would bring is left out.", "This Gd has no valence electron left to give once the defect's charge is −3, so at −1 the further holes are on the host's atoms, some of which may have formed a new bond. Only the nearest neighbours are listed, so longer bonds may be left out.", "In such a compound of W, HSE06's gap may be too wide as well as too narrow, and the levels' depths err with it.", "The remaining notes are on the crystal's structure and ground state.", "The gap in r²SCAN is typically 20 to 30% too narrow, by our tests."], "caution": "Some of these results are doubtful; see the notes after them.", "structure": {"cell": {"a": 5.285, "b": 5.193, "c": 7.742, "beta": 91.37}, "sites": [["W", "4e", 0.2458, 0.2351, 0.2139], ["O", "4e", 0.0395, 0.5372, 0.2827], ["O", "4e", 0.2482, 0.1849, 0.4941], ["O", "4e", 0.4687, 0.5315, 0.7173]], "relaxed_in": "r²SCAN", "starting_structure": "a calculated one from the Materials Project"}, "values": {"host_band_gap_eV": 3.08, "stable_charges": null, "transition_levels": [{"charges": "0/-1", "above_valence_band_eV": null, "below_conduction_band_eV": null}, {"charges": "-1/-3", "above_valence_band_eV": 1.61, "below_conduction_band_eV": 1.46}]}, "ground_state": {"method": "r²SCAN", "program": "our DFT code", "energy_above_hull_meV_per_atom": 0, "magnetic_order": "none"}, "notes_on_the_results": {"notes": ["VASP then relaxed the perfect cell and four of the defect's structures in HSE06, on the same lattice. The perfect cell's atoms moved by up to 0.06 Å, which gained 0.16 eV, and the defect's structures were given the same moves beforehand. The valence-band top is the perfect cell's highest level, moved by r²SCAN's step from its k-point to the true top. The gap of 3.08 eV is HSE06's by our DFT code on r²SCAN's structure, less the 0.01 eV by which relaxing narrowed it at the cell's k-point. These values leave out spin–orbit coupling, which narrows the ground state's gap by 0.02 eV.", "The study in r²SCAN has these doubts. The charge −2 misses being stable by 0.38 eV. But its hole is taken to move with the valence-band top from r²SCAN to HSE06, which adds 0.68 eV, while those at −1 aren't, in much the same structure. So it may be stable, and its energy and levels aren't settled. Whether a charge more positive than −2 is stable isn't known, since that turns on an energy that this method can't give. The hybrid started only from its structures, so a level beside a charge of 0 isn't settled here either.", "With r²SCAN, VASP also relaxed the states that are stable or nearly so in a larger supercell, of 160 atoms whose images lie 13.9 Å apart, and corrected them likewise. That changed their energies by −0.11 eV at −1, +0.01 eV at −2 and +0.02 eV at −3. HSE06 wasn't run in that cell, and its energies at those charges are given the same changes.", "As the Fermi level rises through the gap, the defect's charge seems to go from 0 to −1, then −3. (0/−1) isn't settled: at a charge of 0, its hole might trap itself in so polar a crystal, and no distortion that would trap it was calculated. (−1/−3) lies 1.61 eV above the valence-band top and 1.46 eV below the conduction-band bottom. It takes more than one electron at once (negative U), and there the charge −2 lies 0.42 eV higher. It isn't known whether the defect can turn positive.", "Counting from the valence-band top, the study from r²SCAN's energies, in HSE06's gap of 3.09 eV on r²SCAN's structure, has (0/−1) not settled; (−1/−3) at 1.53 eV. Not all of that study's levels are settled.", "At a charge of −3, it has 6 O at 2.13 to 2.37 Å, where W had 6 O at 1.74 to 2.18 Å. At a charge of −1, it has 6 O at 2.12 to 2.37 Å, where W had 6 O at 1.74 to 2.18 Å, and one O atom has moved 0.9 Å away from the defect's site.", "The defect's own relaxation in HSE06 gained 0.03 eV at −1, 0.10 eV at −2 and 0.03 eV at −3.", "The following capture's numbers are only for information, and aren't settled, since one of its two states isn't counted as stable. At a charge of −2 the defect can capture an electron from the conduction-band bottom, which frees 1.89 eV. The atoms then move, by 3.5 amu^½ Å in mass-weighted distance, and give 1.69 eV to phonons, so the emission peaks at 0.20 eV. Of that relaxation, 0.46 eV is the correction for the cell's size, mostly for the ions' polarisation beyond it. The motion and its forces are only those within the cell. By the forces that set off that motion, the phonons' mean energy is 54 meV, and so the Huang–Rhys factor is 31. That makes the band 0.71 eV wide at half its height in the cold, and 0.80 eV at 300 K. The two states' parabolas cross 0.01 eV up, which is the classical barrier to capture without light. Any error in HSE06's gap passes into these energies. This capture is at the level (−2/−3), 1.19 eV above the valence-band top and 1.89 eV below the conduction-band bottom. That isn't among the levels above, since the state at a charge of −2 misses being stable by 0.42 eV where it comes nearest. In that state, with one unpaired electron and 74% of the atoms' spin on one O, it has 6 O at 2.13 to 2.28 Å, where W had 6 O at 1.74 to 2.18 Å."]}, "run_times": {"this_property": ["Our DFT code, r²SCAN single point (16 atoms, 48 k-points): 5 s on 4 vCPUs (AMD EPYC).", "Our DFT code, HSE06 single point with band energies (16 atoms, 48 k-points, bands at 4 k-points): 72 s on 16 vCPUs (Intel Xeon).", "Our DFT code, r²SCAN single point with band energies (16 atoms, 96 k-points, bands at 4 k-points): 7 s on 4 vCPUs (AMD EPYC).", "Our DFT code, r²SCAN DFPT Γ-point phonons, permittivity and Born charges with their ground state (16 atoms, 72 k-points, further k-points of its own for the field's response): 84 s on 16 vCPUs (Intel Xeon).", "pydefect, finite-size charge corrections, 49 runs: 1 to 5 s each on 4 vCPUs, summing to 1.9 min.", "Its runs, timed or not, include those on the perfect crystal, and the semilocal search for the defect's structures."]}}